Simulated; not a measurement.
{"material": "amorphous Zr₀.₈Al₀.₂O₁.₃₈N₀.₃₅ on GaN", "family": "amorphous insulators on GaN and silicon carbide", "design": {"channel": "GaN", "host": "Zr", "guest": "Al", "share": 0.2, "nitrogen": 0.2}, "what": "one cell of amorphous Zr₀.₈Al₀.₂O₁.₃₈N₀.₃₅", "formula": "Al8Zr32N14O55", "method": "Quenched from the melt with the learned potential PET-MAD, which also gave the vibrations, and relaxed with its cell in r²SCAN (our DFT code). The gap with vibrations is from one snapshot, so its difference from the gap at rest is noisy. A gap is at Γ. It passes over one filled level for every 20 anions, and up to as many empty ones that are spread over fewer than ten atoms. The optical permittivity is from r²SCAN in VASP.", "check_against_measurements": {"summary": "Barriers for holes were compared with 18 photoemission values from three groups, mostly of simple oxides on GaN. A change of insulator within one group's values was 0.63 eV off, against 1.03 eV for predicting no change, but among the metal oxides alone it was hardly better than predicting no change. Barriers for electrons failed the same check (1.6 eV off, no better than no change), and oxynitrides, the interface's own dipole and the other properties are unchecked.", "properties": {"barrier for holes": {"bar": "missed, with an error in a change of 0.63 eV, where 0.5 was allowed and predicting no change gives 1.03", "least_change_taken_as_resolved": "0.65 eV"}}, "failed": {"barrier for electrons": "an error in a change of 1.63 eV, against a bar of 0.50 and 1.60 for predicting no change"}}, "known_limit": "Against 12 measured cases on GaN and SiC, ten of this method's conduction edges were within about 0.8 eV, as often high as low. MgO's was about 3 eV too low, and that of an oxide of Al and Ti 1.5 eV too high. So a change in the barrier for electrons between insulators was no better than predicting none.", "caveats": ["By our own rule, a cell is partly crystallised if its cations' strongest Bragg peak is over half a perfect crystal's. Glassy ones have 0.15 to 0.4 of it, and some lie between.", "The hybrid's gaps of these glasses can miss those of real films by about 2 eV either way. Silica's is 9.9 eV against a measured 8.9 (Afanas'ev and Stesmans, 2000), and MgO's barriers on GaN are 2.3 eV for holes and 0.1 for electrons, against a measured 1.2 and 2.8 (Supardan and colleagues, 2019)."], "quench_ps": 13.8, "partly_crystallised": false, "density_g_cm3": 4.754, "optical_permittivity_zz": 4.615, "gap_ev": {"r2scan": 3.311, "hse06": 4.14, "dielectric_dependent_pbe0": 4.623, "dielectric_dependent_pbe0_with_vibrations": 4.352}, "cations": {"Al": {"anions_around": 4.25, "median_bond_angstrom": 1.786}, "Zr": {"anions_around": 6.219, "median_bond_angstrom": 2.154}}, "largest_force_left_ev_angstrom": 0.037, "structure_from_learned_potential": {"lattice_angstrom": [[11.42, 0.0, 0.0], [0.0, 11.42, 0.0], [0.0, 0.0, 11.42]], "sites_fractional": [["Al", 0.9063, 0.987, 0.6533], ["O", 0.8229, 0.8319, 0.0959], ["O", 0.6705, 0.6571, 0.2125], ["Zr", 0.3956, 0.5562, 0.8497], ["Zr", 0.0183, 0.1994, 0.7893], ["O", 0.6707, 0.8998, 0.9265], ["N", 0.4513, 0.7542, 0.7375], ["Zr", 0.6136, 0.8626, 0.7554], ["Zr", 0.9772, 0.5459, 0.4639], ["O", 0.6902, 0.0524, 0.3574], ["O", 0.6275, 0.2529, 0.8323], ["O", 0.6641, 0.6831, 0.4748], ["N", 0.9462, 0.7508, 0.8776], ["Zr", 0.3604, 0.3166, 0.0242], ["N", 0.1612, 0.5617, 0.0988], ["Zr", 0.8952, 0.149, 0.1058], ["O", 0.5918, 0.9992, 0.1358], ["Zr", 0.4429, 0.4088, 0.3646], ["O", 0.0006, 0.2768, 0.2086], ["O", 0.0242, 0.8794, 0.6441], ["N", 0.3847, 0.0424, 0.5517], ["O", 0.1532, 0.234, 0.4765], ["N", 0.4301, 0.6812, 0.4977], ["Zr", 0.2594, 0.6258, 0.5421], ["Zr", 0.3549, 0.1165, 0.7341], ["O", 0.7253, 0.3987, 0.0594], ["Zr", 0.063, 0.8438, 0.468], ["O", 0.0391, 0.8466, 0.2928], ["N", 0.546, 0.5017, 0.7705], ["O", 0.9077, 0.7198, 0.4352], ["N", 0.2874, 0.5277, 0.6906], ["Zr", 0.6541, 0.7899, 0.0879], ["Zr", 0.432, 0.9538, 0.2152], ["Zr", 0.1211, 0.6879, 0.9543], ["Zr", 0.6081, 0.4976, 0.1334], ["Al", 0.1034, 0.9357, 0.7648], ["Al", 0.8388, 0.0325, 0.3755], ["O", 0.4815, 0.1088, 0.3253], ["O", 0.4933, 0.7853, 0.176], ["O", 0.312, 0.4034, 0.2077], ["O", 0.7203, 0.4145, 0.6328], ["Al", 0.9601, 0.8899, 0.1603], ["O", 0.1182, 0.6735, 0.4343], ["O", 0.1864, 0.0662, 0.7532], ["Zr", 0.5689, 0.0638, 0.4883], ["Al", 0.8983, 0.2917, 0.3218], ["O", 0.9635, 0.995, 0.0368], ["O", 0.5975, 0.9076, 0.5813], ["O", 0.4905, 0.1995, 0.09], ["Al", 0.0398, 0.1364, 0.5007], ["Zr", 0.5367, 0.7118, 0.3445], ["O", 0.4758, 0.8795, 0.382], ["Zr", 0.5322, 0.075, 0.9619], ["O", 0.936, 0.2331, 0.9533], ["N", 0.9524, 0.1396, 0.6318], ["Zr", 0.3403, 0.5957, 0.1286], ["O", 0.4048, 0.9521, 0.022], ["O", 0.275, 0.7098, 0.2507], ["O", 0.1234, 0.0155, 0.4573], ["O", 0.0352, 0.5131, 0.2932], ["Zr", 0.3593, 0.8449, 0.8819], ["Zr", 0.2495, 0.3589, 0.5631], ["O", 0.7287, 0.1524, 0.0327], ["O", 0.8706, 0.9385, 0.4971], ["N", 0.0717, 0.5445, 0.8525], ["O", 0.879, 0.308, 0.7568], ["O", 0.2791, 0.0187, 0.2628], ["Zr", 0.7959, 0.7576, 0.566], ["Zr", 0.4071, 0.8534, 0.5675], ["N", 0.3237, 0.6883, 0.9651], ["O", 0.1437, 0.3105, 0.7277], ["O", 0.8781, 0.3888, 0.4395], ["O", 0.9046, 0.6196, 0.6208], ["O", 0.1858, 0.8414, 0.8503], ["Zr", 0.6215, 0.1715, 0.2132], ["O", 0.9119, 0.1665, 0.4155], ["Zr", 0.1376, 0.3984, 0.1734], ["Al", 0.1794, 0.4494, 0.7892], ["O", 0.5195, 0.4471, 0.522], ["Zr", 0.5537, 0.6071, 0.6136], ["N", 0.6932, 0.6924, 0.718], ["Zr", 0.1072, 0.6787, 0.2421], ["O", 0.2938, 0.4145, 0.8884], ["O", 0.3603, 0.2709, 0.4327], ["N", 0.4604, 0.4804, 0.0311], ["O", 0.6301, 0.6541, 0.9782], ["Zr", 0.2888, 0.107, 0.4115], ["O", 0.7853, 0.2342, 0.2374], ["O", 0.3939, 0.1831, 0.8974], ["Zr", 0.9164, 0.5968, 0.7944], ["O", 0.1001, 0.4751, 0.5583], ["O", 0.1907, 0.2869, 0.0519], ["O", 0.5741, 0.352, 0.2543], ["N", 0.6549, 0.1933, 0.576], ["Zr", 0.7693, 0.3152, 0.9117], ["O", 0.235, 0.813, 0.5619], ["N", 0.4721, 0.9882, 0.799], ["Al", 0.6633, 0.5866, 0.8416], ["O", 0.3884, 0.2779, 0.6648], ["O", 0.7872, 0.4987, 0.8667], ["Zr", 0.8155, 0.2793, 0.5847], ["O", 0.9724, 0.01, 0.8139], ["O", 0.2916, 0.4837, 0.4393], ["O", 0.792, 0.9073, 0.7191], ["Zr", 0.5683, 0.3342, 0.6753], ["O", 0.8956, 0.0133, 0.2373], ["O", 0.4713, 0.5632, 0.2684], ["Zr", 0.8636, 0.8963, 0.9163], ["O", 0.0535, 0.7737, 0.0951]]}, "structure_after_r2scan": {"lattice_angstrom": [[11.518, -0.029, -0.173], [-0.029, 11.173, -0.146], [-0.173, -0.146, 11.434]], "sites_fractional": [["Al", 0.9037, 0.9889, 0.6544], ["O", 0.8187, 0.8246, 0.0845], ["O", 0.6637, 0.6644, 0.2083], ["Zr", 0.4057, 0.5582, 0.8513], ["Zr", 0.0192, 0.2068, 0.7955], ["O", 0.6718, 0.9229, 0.9206], ["N", 0.4517, 0.747, 0.7395], ["Zr", 0.6133, 0.8646, 0.7567], ["Zr", 0.9809, 0.5468, 0.4613], ["O", 0.6909, 0.0559, 0.3568], ["O", 0.6296, 0.2411, 0.8335], ["O", 0.6619, 0.6812, 0.4748], ["N", 0.9478, 0.7437, 0.8696], ["Zr", 0.3609, 0.3163, 0.0247], ["N", 0.1762, 0.5609, 0.1028], ["Zr", 0.8946, 0.1453, 0.1072], ["O", 0.5966, 0.9896, 0.1366], ["Zr", 0.4365, 0.3999, 0.3609], ["O", 0.0082, 0.2666, 0.2111], ["O", 0.0186, 0.8773, 0.6445], ["N", 0.3826, 0.0452, 0.5471], ["O", 0.1505, 0.2364, 0.4769], ["N", 0.4292, 0.688, 0.499], ["Zr", 0.2587, 0.6282, 0.5462], ["Zr", 0.3502, 0.1191, 0.7329], ["O", 0.7203, 0.4001, 0.0621], ["Zr", 0.0584, 0.8426, 0.4697], ["O", 0.0302, 0.8415, 0.2933], ["N", 0.5501, 0.4985, 0.7716], ["O", 0.9096, 0.7181, 0.4423], ["N", 0.2906, 0.5273, 0.6927], ["Zr", 0.6467, 0.8013, 0.0865], ["Zr", 0.4289, 0.9577, 0.2076], ["Zr", 0.1219, 0.6856, 0.9533], ["Zr", 0.6067, 0.4927, 0.1482], ["Al", 0.1003, 0.934, 0.767], ["Al", 0.8375, 0.0311, 0.3752], ["O", 0.4838, 0.1142, 0.3179], ["O", 0.4793, 0.7804, 0.1708], ["O", 0.314, 0.3703, 0.212], ["O", 0.7195, 0.4183, 0.6354], ["Al", 0.9537, 0.882, 0.1588], ["O", 0.1202, 0.6742, 0.4324], ["O", 0.1862, 0.063, 0.7534], ["Zr", 0.5651, 0.0611, 0.4806], ["Al", 0.908, 0.2916, 0.3229], ["O", 0.9641, 0.9892, 0.0386], ["O", 0.5939, 0.9094, 0.5834], ["O", 0.4958, 0.1978, 0.0894], ["Al", 0.0398, 0.1385, 0.5071], ["Zr", 0.5315, 0.7181, 0.3489], ["O", 0.4816, 0.89, 0.3768], ["Zr", 0.5437, 0.0824, 0.9556], ["O", 0.9279, 0.2321, 0.9554], ["N", 0.9523, 0.144, 0.636], ["Zr", 0.3496, 0.618, 0.1284], ["O", 0.4116, 0.9559, 0.0147], ["O", 0.2761, 0.7207, 0.2586], ["O", 0.1206, 0.0149, 0.4591], ["O", 0.0366, 0.5076, 0.2884], ["Zr", 0.3569, 0.8469, 0.8783], ["Zr", 0.2546, 0.3608, 0.5641], ["O", 0.7255, 0.1514, 0.0354], ["O", 0.867, 0.9398, 0.4978], ["N", 0.0743, 0.5358, 0.8549], ["O", 0.8846, 0.3224, 0.7597], ["O", 0.2765, 0.0181, 0.2559], ["Zr", 0.7954, 0.7532, 0.5717], ["Zr", 0.4055, 0.8587, 0.5799], ["N", 0.3235, 0.6922, 0.9628], ["O", 0.1487, 0.307, 0.7261], ["O", 0.8799, 0.3908, 0.4401], ["O", 0.9004, 0.6069, 0.6193], ["O", 0.1812, 0.8387, 0.8527], ["Zr", 0.6281, 0.1701, 0.2146], ["O", 0.915, 0.1658, 0.4168], ["Zr", 0.1436, 0.3904, 0.1697], ["Al", 0.1866, 0.4482, 0.7903], ["O", 0.5145, 0.4409, 0.5248], ["Zr", 0.5524, 0.6047, 0.6128], ["N", 0.6948, 0.6912, 0.7158], ["Zr", 0.1122, 0.6758, 0.2413], ["O", 0.303, 0.4153, 0.8869], ["O", 0.3576, 0.2666, 0.4389], ["N", 0.4608, 0.4844, 0.0405], ["O", 0.6117, 0.6822, 0.9573], ["Zr", 0.2799, 0.1044, 0.4094], ["O", 0.7919, 0.2376, 0.2372], ["O", 0.3987, 0.1851, 0.8956], ["Zr", 0.9169, 0.58, 0.7915], ["O", 0.1077, 0.4834, 0.5586], ["O", 0.1855, 0.2898, 0.0344], ["O", 0.5797, 0.3515, 0.2633], ["N", 0.6583, 0.1927, 0.5739], ["Zr", 0.7679, 0.3175, 0.9152], ["O", 0.2339, 0.8158, 0.5731], ["N", 0.4653, 0.9841, 0.7847], ["Al", 0.6647, 0.5933, 0.8412], ["O", 0.3916, 0.2802, 0.6667], ["O", 0.7847, 0.5054, 0.8786], ["Zr", 0.8158, 0.2849, 0.5842], ["O", 0.973, 0.0122, 0.8161], ["O", 0.2938, 0.4844, 0.4393], ["O", 0.7921, 0.9068, 0.7181], ["Zr", 0.5696, 0.3301, 0.6728], ["O", 0.8857, 0.0074, 0.2349], ["O", 0.4682, 0.561, 0.2746], ["Zr", 0.8645, 0.892, 0.9113], ["O", 0.0484, 0.7651, 0.0951]]}, "run_times": ["r²SCAN and HSE06 on the channel's crystal in our DFT code (4 atoms): 11 s on 16 vCPUs (Intel Xeon).", "melt, quench and vibrations of the glass with PET-MAD, 6 runs (109 atoms): 1,829 to 2,073 s each on 4 vCPUs (AMD EPYC).", "r²SCAN relaxation of the glass in our DFT code, 6 runs (109 atoms): 206 to 485 s each on 16 vCPUs (AMD EPYC, Intel Xeon).", "levels of the glass in our DFT code, once with HSE06 and twice with dielectric-dependent PBE0, 6 runs (109 atoms): 236 to 750 s each on 16 vCPUs (AMD EPYC, Intel Xeon).", "melt and quench of the insulator on the channel with PET-MAD, 10 runs (288 atoms): 1,097 to 1,921 s each on 16 vCPUs (AMD EPYC, Intel Xeon).", "r²SCAN relaxation of the stack in our DFT code, 10 runs (378 atoms): 381 to 958 s each on 16 vCPUs (AMD EPYC, Intel Xeon)."]}